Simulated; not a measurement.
{"film": "amorphous In–Zn oxide (In:Zn = 2:1)", "defect": "one H in an oxygen vacancy", "method": "Plane-wave PAW DFT in VASP 6.6.1, with the potentials In_d, Ga_d_GW, Zn, O and H, at 450 eV, in a periodic amorphous cell of about 72 metal atoms, made self-consistent at the one k-point (¼, ¼, ¼). Each run begins with a rough one in PBEsol, which in a charged cell gives a BRMIX warning, as it starts from neutral atoms. Every run is a single point at a structure that r²SCAN relaxed in our DFT code, in a cell that a learned potential had quenched. A defect's structure is a minimum from a search about one site. It needn't be the lowest there, nor its charge the stable one. The cell has one defect for about 100 O, and a uniform background cancels any charge. Its O are matched to the perfect film's by the least movement, which also names any vacant site, and a distance from the defect is from the nearest of that site and its H. r²SCAN and LAK are meta-GGAs, and HSE06 is a screened hybrid. A hyperfine coupling, as ESR or ENDOR sees it, is between the cell's one unpaired electron and a nucleus, with the atoms at rest, scalar relativity and no spin–orbit coupling. It has an isotropic (Fermi contact) part and a dipolar one, and its principal values include both. The core's polarisation is included for O, and left out for the metals. The nuclear g-factors are 5.586 for ¹H, −0.758 for ¹⁷O, 1.231 for ¹¹⁵In, 1.344 for ⁶⁹Ga and 0.350 for ⁶⁷Zn, from PySCF's table. An atom's spin is that within its own sphere, so the atoms' spins add up to less than one, and H's small sphere holds only about 37% of a neutral H atom's. The spread is the share of the atoms over which the spin lies, by the participation ratio of their spins' sizes. The pattern's standard deviation is that in field of all the ESR lines together, resolved splittings included, from the couplings of all the cell's In, Ga and H, taken as those isotopes, over all directions, at a g of 2 and in a much greater field. It isn't one line's width, and where one nucleus gives most of it, ESR may see separate lines. In, Ga and Zn count as bonded to O within 2.65, 2.35 and 2.5 Å, and to H within 2.45, 2.2 and 2.25, and H to O within 1.3.", "film's_making": "The film is modelled by 8 cubic, periodic and stoichiometric cells of 168 atoms, with no surface and no hydrogen of their own. A learned potential cooled each from a melt, at 30 K/ps from 1,900 to 700 K, at no pressure. Most compositions were cooled more slowly, but those like this one then tend to crystallise. r²SCAN relaxed the cells to zero pressure, though a cube keeps a shear stress of about 1 GPa, and aged them: it put a vacancy (neutral, and +2) or a proton at each O, or a hydride beside each metal atom, relaxed, undid that and relaxed again, and kept any form that was over 0.04 eV lower with no O–O or metal–metal bond. A wider search can still find lower ones. A sputtered or ALD film isn't made so, and its structure may differ.", "known_errors": "Such a form is almost never the stable one, and many sites have none. Of about 2,100, 99% lay over the mean of the two neighbouring charges in HSE06, and a neutral H atom by 1.7 to 3.2 eV. In eight small radicals in r²SCAN, each element's largest principal values were on average within 3% of those of PySCF with all electrons. In another, whose spin lies in a p orbital of O, r²SCAN's isotropic part there was 50% too large, and HSE06's 4%. At a Zn with spin in its d shell, the core's term that is left out can exceed the isotropic coupling. In six defects' cells in r²SCAN, four k-points moved the largest isotropic coupling by at most 3%, though in three the gap closed, so a larger cell, which wasn't tried, might not hold the electron so. LAK's and HSE06's values are at r²SCAN's structure, and would differ at their own. No second code has repeated a film.", "lab_check": "Against the largest principal values at ten nuclei, of interstitial Zn in ZnSe, H in CaF₂, muonium in MgO and the radicals ZnH, GaO and InO, HSE06's median miss was 5%, with eight within 30%, which passes our bars of 15% and three quarters. r²SCAN's was 5%, and LAK's 6%. But the only Ga and In among them, in GaO and InO, were 46 and 68% too small in HSE06, 30 and 44% in r²SCAN, and 10 and 12% in LAK. We found no measured coupling of a vacancy, or in a film.", "series": "Hyperfine couplings: single H atoms in oxygen vacancies in amorphous In–Zn oxide (In:Zn = 2:1)", "cell": {"name": "cell 1, site 102", "atoms_with_no_defect": "In48 Zn24 O96", "side_Å": 13.05, "film's_density_g/cm³": 6.48}, "charge": "0", "hydrogen_is": "H on metal", "metals_about_the_vacant_site_in_the_perfect_film": "In3", "atoms_within_4_Å_of_the_defect_or_described_below,_by_their_numbers_in_this_cell,_xyz_in_Å": "the vacant site: -0.09 -0.07 -0.25; H 167: 0.00 0.00 0.00; In 28: -1.69 -0.83 -0.25; In 35: -0.09 0.71 1.87; In 22: 0.04 0.39 -2.48; O 73: 1.90 1.68 1.19; O 136: 1.41 1.85 -1.70; O 103: -2.09 -0.16 1.92; O 123: 1.49 -0.72 2.34; O 155: -0.95 2.54 1.01; O 113: 2.67 -0.95 -0.82; Zn 61: 2.79 0.96 -0.60; O 121: -1.59 -2.58 0.75; O 127: -3.16 0.65 -0.52; In 6: 1.07 3.25 0.14; O 104: -1.31 1.95 -2.93; In 12: 2.98 -1.72 1.15; Zn 58: -2.64 2.59 0.03; O 117: 1.07 -0.58 -3.93; Zn 52: -1.78 -2.18 2.72; In 15: -1.50 2.60 -4.97", "about_this_form": ["In r²SCAN this form's highest filled level lies over the conduction edge or within 0.3 eV of it, so in a larger cell the band may take its electrons."], "electrons": "one more than O²⁻, OH⁻, H⁻ and H₂ need", "spin's_spread": {"r²SCAN": 0.066, "LAK": 0.063, "HSE06": 0.057}, "atom_with_the_most_spin_in_its_sphere": {"r²SCAN": "In 22", "LAK": "In 22", "HSE06": "In 22"}, "nuclei,_which_are_any_H_and_the_atoms_with_the_most_spin_or_contact_density": [{"nucleus": "¹H of atom 167", "neighbours_(and_how_many_O_each_metal_has)": "In at 1.90 Å (3 O), In at 2.00 Å (5 O); nearest O at 2.80 and 2.85 Å", "spin_in_s,_p_and_d": {"r²SCAN": "0.058 0.001 0.000", "LAK": "0.054 0.002 0.000", "HSE06": "0.055 0.002 0.000"}, "isotropic_coupling_MHz": {"r²SCAN": 229, "LAK": 211, "HSE06": 215}, "principal_values_MHz": {"r²SCAN": [225, 225, 237], "LAK": [206, 207, 220], "HSE06": [210, 211, 224]}}, {"nucleus": "¹¹⁵In of atom 22", "neighbours": "O at 2.03, 2.10 and 2.14 Å; nearest metal In at 3.08 Å", "from_the_defect_Å": 2.28, "in_the_perfect_film": "O at 2.05, 2.06, 2.16, 2.20 and 2.28 Å; nearest metal In at 3.18 Å", "moved_from_there_Å": 0.23, "spin_in_s,_p_and_d": {"r²SCAN": "0.075 0.062 0.005", "LAK": "0.080 0.072 0.003", "HSE06": "0.087 0.063 0.007"}, "isotropic_coupling_MHz": {"r²SCAN": 2315, "LAK": 2373, "HSE06": 2448}, "principal_values_MHz": {"r²SCAN": [2247, 2250, 2447], "LAK": [2298, 2300, 2522], "HSE06": [2376, 2377, 2592]}}, {"nucleus": "¹¹⁵In of atom 28", "neighbours": "O at 2.02, 2.10 and 2.30 Å; H at 1.90 Å; nearest metal In at 3.06 Å", "from_the_defect_Å": 1.77, "in_the_perfect_film": "O at 2.01, 2.07, 2.13, 2.14 and 2.31 Å; nearest metal In at 3.14 Å", "moved_from_there_Å": 0.34, "spin_in_s,_p_and_d": {"r²SCAN": "0.025 0.044 0.011", "LAK": "0.026 0.049 0.010", "HSE06": "0.028 0.047 0.012"}, "isotropic_coupling_MHz": {"r²SCAN": 787, "LAK": 792, "HSE06": 789}, "principal_values_MHz": {"r²SCAN": [724, 734, 904], "LAK": [723, 734, 920], "HSE06": [721, 731, 915]}}, {"nucleus": "¹⁷O of atom 117", "neighbours_(and_how_many_O_each_metal_has)": "Zn at 1.92 Å (4 O), In at 2.03 Å (3 O), In at 2.18 Å (5 O)", "from_the_defect_Å": 3.89, "in_the_perfect_film": "Zn at 1.87 Å (4 O), In at 2.05 Å (5 O), In at 2.17 Å (5 O)", "moved_from_there_Å": 0.2, "spin_in_s,_p_and_d": {"r²SCAN": "0.003 0.050 0.000", "LAK": "0.003 0.054 0.000", "HSE06": "0.003 0.050 0.000"}, "isotropic_coupling_MHz": {"r²SCAN": -26.9, "LAK": -28.8, "HSE06": -26.2}, "principal_values_MHz": {"r²SCAN": [-16.9, -17.3, -46.5], "LAK": [-18.9, -19.3, -48.2], "HSE06": [-16.1, -16.5, -46.2]}}, {"nucleus": "¹⁷O of atom 127", "neighbours_(and_how_many_O_each_metal_has)": "Zn at 2.09 Å (4 O), In at 2.10 Å (3 O), In at 2.17 Å (6 O), In at 2.27 Å (6 O)", "from_the_defect_Å": 3.16, "in_the_perfect_film": "Zn at 2.03 Å (4 O), In at 2.13 Å (6 O), In at 2.13 Å (5 O), In at 2.16 Å (6 O)", "moved_from_there_Å": 0.3, "spin_in_s,_p_and_d": {"r²SCAN": "0.003 0.041 0.000", "LAK": "0.004 0.044 0.000", "HSE06": "0.004 0.040 0.000"}, "isotropic_coupling_MHz": {"r²SCAN": -30.4, "LAK": -32.3, "HSE06": -29.4}, "principal_values_MHz": {"r²SCAN": [-22.1, -22.4, -46.8], "LAK": [-23.9, -24.3, -48.7], "HSE06": [-21.0, -21.2, -46.1]}}, {"nucleus": "¹¹⁵In of atom 35", "neighbours": "O at 2.07, 2.18, 2.18, 2.20 and 2.32 Å; H at 2.00 Å; nearest metal In at 3.06 Å", "from_the_defect_Å": 2.0, "in_the_perfect_film": "O at 2.11, 2.15, 2.15, 2.19, 2.28 and 2.34 Å; nearest metal In at 3.12 Å", "moved_from_there_Å": 0.18, "spin_in_s,_p_and_d": {"r²SCAN": "0.011 0.013 0.010", "LAK": "0.011 0.015 0.009", "HSE06": "0.013 0.014 0.010"}, "isotropic_coupling_MHz": {"r²SCAN": 310, "LAK": 299, "HSE06": 332}, "principal_values_MHz": {"r²SCAN": [288, 292, 351], "LAK": [276, 279, 341], "HSE06": [308, 311, 376]}}, {"nucleus": "¹¹⁵In of atom 15", "neighbours": "O at 2.07, 2.13, 2.15, 2.18 and 2.22 Å; nearest metal In at 2.93 Å", "from_the_defect_Å": 5.6, "in_the_perfect_film": "O at 2.07, 2.10, 2.16, 2.16 and 2.20 Å; nearest metal In at 2.94 Å", "moved_from_there_Å": 0.05, "spin_in_s,_p_and_d": {"r²SCAN": "0.002 0.001 0.000", "LAK": "0.001 0.001 0.000", "HSE06": "0.002 0.001 0.000"}, "isotropic_coupling_MHz": {"r²SCAN": 53.3, "LAK": 40.2, "HSE06": 46.1}, "principal_values_MHz": {"r²SCAN": [51.9, 52.1, 56.0], "LAK": [38.6, 38.8, 43.1], "HSE06": [44.5, 44.8, 49.0]}}], "ESR_pattern's_standard_deviation_mT": {"whole": {"r²SCAN": 253.4, "LAK": 259.1, "HSE06": 266.7}, "without_the_nucleus_that_adds_most": {"r²SCAN": 87.9, "LAK": 87.8, "HSE06": 88.8}}, "run_times": ["r²SCAN single point with spin, and hyperfine couplings, in VASP (168 atoms): 2,812 s on 16 vCPUs (AMD EPYC).", "LAK single point with spin, and hyperfine couplings, in VASP (168 atoms): 1,994 s on 16 vCPUs (AMD EPYC).", "HSE06 single point with spin, and hyperfine couplings, in VASP (168 atoms): 4,564 s on 32 vCPUs (AMD EPYC)."]}